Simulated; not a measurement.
{"formula": "CaBi2O6", "space_group": "P-31m", "property": "large polarons", "method": {"name": "r²SCAN, by Fröhlich's model and Feynman's solution of it, from the band masses, the Born charges and the vibrations at Γ", "program": "dft", "known_error": "In our tests on six simple semiconductors and halides, the electrons' coupling lay within 20% of the value that follows from measurements in five (listed by Devreese, arXiv:cond-mat/0004497) and was half of it in CuCl (whose measured phonon we took from memory), and holes, edges of d or f bands and compounds of Pb, Bi or Po weren't tested."}, "notes": ["Spin–orbit coupling is left out. Where an edge is made of the levels of Bi, other than s levels, it can change that carrier's mass severalfold, and the other values change with the mass.", "Masses are in electron masses, at the polar phonons' energy from each band edge, and α is the Fröhlich coupling. The model leaves out short-range forces, which can trap a carrier whatever its α.", "Here k is in the reciprocal vectors of the cell that is given.", "The remaining notes are on the crystal's structure and ground state.", "The gap in r²SCAN is typically 20 to 30% too narrow, by our tests."], "caution": "Some of these results are doubtful; see the notes after them.", "values": {"electron_frohlich_coupling": 1.4, "electron_polaron_binding_meV": 83, "electron_polaron_mass_m_e": 0.49, "hole_frohlich_coupling": 4.82, "hole_polaron_binding_meV": 305, "hole_polaron_mass_m_e": null, "mean_longitudinal_polar_phonon_meV": 58}, "structure": {"cell": {"a": 5.534, "c": 5}, "sites": [["Ca", "1a", 0, 0, 0], ["Bi", "2d", "1/3", "2/3", 0.5], ["O", "6k", 0.36, 0, 0.2713]], "relaxed_in": "r²SCAN", "starting_structure": "a calculated one from the Open Quantum Materials Database"}, "ground_state": {"method": "r²SCAN", "program": "dft", "energy_above_hull_meV_per_atom": 28, "magnetic_order": "none"}, "notes_on_the_results": {"notes": ["ε∞ is 4.28 and ε₀ is 11.2, and 1/ε∞ − 1/ε₀, as a mean over directions, is 0.145. The longitudinal polar modes that screen most lie between 34 and 74 meV.", "Electrons, at Γ: the conductivity mass is 0.38, and α uses ⟨√m⟩² = 0.38. Summed over the polar modes, α is 1.40, and with a mean phonon of 58 meV the length √(ħ/2mω) is 13.1 Å. The polaron is bound by 82.5 meV, and its mass is 0.49.", "Holes, at a point near k = (0.34, 0.32, 0.26): the conductivity mass is 4.0, and α uses ⟨√m⟩² = 4.8. Summed over the polar modes, α is 4.82, and with a mean phonon of 59 meV the length √(ħ/2mω) is 3.7 Å. The polaron is bound by 305 meV, and its mass is 31. With the band's anisotropy, the coupling is taken to add to the polaron's mass as α = 6.22 would in a round band. By direction and band, the masses run from about 1.9 to 9.2 or more, so one mass stands for them only roughly. The polaron's mass counts as no value, since at so strong a coupling it rises steeply with any error in α, and the carrier may trap itself.", "The remaining notes are on the crystal's structure and ground state.", "Learned potentials relaxed some other structures of this formula and put them higher, and DFT didn't calculate them, so one may still be lower."]}, "run_times": {"this_property": ["r²SCAN DFPT Γ-point phonons, permittivity and Born charges with their ground state (9 atoms, 150 k-points, further k-points of its own for the field's response): 21 s on 16 vCPUs (AMD EPYC).", "r²SCAN single point with band energies, 2 runs (9 atoms, 80 k-points): 6 s (bands at 1 k-point) and 9 s (bands at 56 k-points) on 4 vCPUs (AMD EPYC).", "r²SCAN single point with band energies (9 atoms, 80 k-points, bands at 197 k-points): 13 s on 16 vCPUs (AMD EPYC).", "Together these used 10 vCPU-minutes."]}}